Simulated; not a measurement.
{"property": "capture of carriers at a defect's level", "host": "4H-SiC", "formula": "SiC", "space_group": "P6_3mc", "defect": "Cl on a site of C next to an interstitial O", "symbol": "Cl_C–O_i", "level": "(+1/0)", "lies_on": "the quasi-cubic site of C", "series": ["Capture at the levels of Cl_C–O_i in 4H-SiC", "Capture at the (+1/0) level of Cl_C in 4H-SiC, alone and with a neighbouring defect", "Capture at the (+1/0) level of O_i in 4H-SiC, alone and with a neighbouring defect"], "method": "Every value is calculated by DFT, and not measured, in our plane-wave PAW DFT code. Each is under its method's name: the screened hybrid HSE06; DD-r²SCAN, which is r²SCAN with a share of 1/ε∞ = 0.151 of unscreened exact exchange; the middle-range hybrid HISS; or plain r²SCAN, whose gap is too narrow. The cell has 160 sites, on r²SCAN's lattice, with a shifted 2×2×2 k-mesh and smooth cutoffs centred on 510 eV (HSE06 and HISS) and 540 eV (DD-r²SCAN and r²SCAN). Each charge's start came from a search of many sites, shapes and spins in r²SCAN and HSE06, on an earlier build, or from further HSE06 relaxations that bettered it. HSE06 relaxed those starts. To find two states that a downhill path joins, one charge's structure is then given the other charge and relaxed. Each method relaxed both states at those spins, and followed each along the line through the minima, with closed shells kept unpolarised. Lower electronic states were searched for at both minima's structures, and not at the other points. The points take a looser SCF tolerance than the default, which moved a test's energy by under 0.2 meV. Where the carrier leaves its orbital on the defect, the difference of the two curves is extended as a straight line. Levels have Kumagai and Oba's correction (Phys. Rev. B 89, 195205), and count from that method's own band edges. The ions beyond the cell are added, as a second vibration that a point charge displaces, to the relaxation energies, Huang–Rhys factors, light, barriers and cross-sections. Cross-sections follow Alkauskas, Yan and Van de Walle (Phys. Rev. B 90, 075202), on each method's anharmonic curves. All take HSE06's electron–phonon coupling with the bands within 26 meV of the edge, uncorrected for the cell's charge, and a point charge's Sommerfeld factor at HSE06's harmonic mean mass. That analysis is by our own code. There is no spin–orbit coupling, dispersion term, vibrational entropy or narrowing of the gap by vibrations.", "lab_check": {"result": "This kind missed most of the marks that were set before it was compared with measurements. Only its levels passed. The figures are HSE06's, mostly for Si, Ge and GaN, and no gate oxide or silicon nitride was checked.", "levels": "Passed in HSE06 and DD-r²SCAN, and missed in the other two. 55 of 57 were found, and missed by 0.13 eV on average (10% of the gap), and by up to 0.67. DD-r²SCAN's missed by 0.13, HISS's by 0.18 and r²SCAN's by 0.28. Differences within a host missed by 0.14 eV, which is 90% of their mean size, though those over 0.2 eV had the right sign in 93% of pairs. The only three in oxides (Ga₂O₃ and ZnO) were all about 0.4 eV too shallow (34 to 71% of their depth). HSE06's gaps of GaN and AlN are 8% too narrow, and the other hybrids' 5 to 16% too wide. Oxides' gaps may be further off.", "relaxation_energies": "Missed. 20 were too large by 0.17 eV on average (53% of the measured mean), as an offset and not a factor, and the other hybrids' were larger still. In GaN about 0.07 eV of that comes from how the measured ones are defined. Changes within a host were good to 28%, and those over 0.1 eV had the right sign in 96% of pairs. Ten phonon energies were 37% too low, largely as they leave out the ions beyond the cell.", "light": "Missed. All 16 energies were too low, by 0.45 eV on average (17%; DD-r²SCAN's missed by 12% and HISS's by 11%) and by up to 1.3 in ZnO, though changes over 0.2 eV within a host all had the right sign. Ten widths in GaN were within 11% on average, but their order was unreliable.", "cross_sections": "Missed badly. 30 of 44 got a value. The 16 that release under three times their relaxation energy were off by a median factor of 10, and by up to 10⁵. The other 14 were off by a median factor of about 6,000, and by up to 10¹⁰ or more, nearly all too low, as were all 7 at attractive centres.", "barriers": "Missed. The cross-sections' own had a value for only 11, which missed by 0.02 eV on average, or as much as their size. Of the 16 classical barriers on the curves, 8 were under 0.1 eV, and the rest were 0.12 to 2.3 eV. So a high barrier or a small cross-section here doesn't show that the real capture is slow."}, "known_error": "A random sample, of 69 levels of 25 defects, was repeated in HSE06 in a cell about twice as large, at one k-point. In gaps over 2 eV the levels moved by 0.3% of the gap on average, the relaxation energies by 1.5% of their mean and the barriers by 5% of theirs. In narrower gaps those were 1.3%, 7% and 27%, the last mostly in a few cases. Cross-sections typically moved under twofold, but at worst by over 10⁵ (in Ge). By the later, fuller set of those repeats, about one in nine distances between the minima, and one in seven Huang–Rhys factors, moved by 10% or more. Searching 26 crossings in all coordinates changed their barriers by about 20% of their mean, and lowered 5 by over 0.1 eV. In a small cell, VASP's HSE06 repeated 172 sums of the two relaxation energies to 0.3% of their mean in the wider gaps, and to 0.5% in the narrower. In one more it ended in another electronic state, and was 55% higher. A barrier that rests on an extended curve is rough. Searching 61 defects again, with three times the random moves, found a lower state at 7 of their 183 stable charges (4%).", "definitions": "Q is the mass-weighted distance along the straight line from the higher charge's minimum (x = 0) to the lower's (x = 1). A charge's relaxation energy is its energy at the other's structure above its own minimum. Its phonon energy is from the cell's curvature along Q about that minimum, and its Huang–Rhys factor counts the phonons in its relaxation. A barrier on the curves is the least classical energy at which the two states meet, with the carrier at its band's edge. Tunnelling or a crossing off the line can make a real activation energy far lower, and a repulsive centre's field adds to it. Marcus's is (released − λ)²/4λ, for the mean relaxation energy λ, where the two are within twofold. A capture is inverted if it releases more than the final charge's relaxation energy. Light's energies are vertical ones, between the level and that band's edge. They're given where they lie in the gap and both charges keep the carrier on the defect, and don't show that it glows. A width is at half height, for a Gaussian. It takes one vibration along the line for all those in the cell, and so is narrower than they would give wherever soft and stiff ones both take part. A cross-section is for direct capture by many phonons alone, into one final structure, and is the coefficient over √(3kT/m), with the density-of-states mass. It leaves out capture through excited or hydrogen-like states, other vibrations, Auger capture and light, so a real one can be far larger. The carrier is taken to be in its band, though many oxides trap holes by themselves. A host's atom between the sites, with an empty site beside it, has sometimes just swung aside by about 1 Å, with its bonds whole. A small v is a vacancy.", "notes_with_values_in_HSE06_unless_they_name_another_method": ["Some of these results are doubtful; see the notes after them."], "band_gap_eV": {"HSE06": 3.14, "DD-r²SCAN": 3.5, "HISS": 3.68, "r²SCAN": 2.61}, "level_above_valence_band_eV": {"HSE06": 2.65, "DD-r²SCAN": 2.75, "HISS": 3.08, "r²SCAN": 2.15}, "distance_between_the_minima_u½Å": {"HSE06": 2.43, "DD-r²SCAN": 2.65, "HISS": 1.66, "r²SCAN": 2.48}, "longest_move_of_an_atom_Å": {"HSE06": 0.28, "DD-r²SCAN": 0.31, "HISS": 0.25, "r²SCAN": 0.28}, "part_of_each_relaxation_energy_from_ions_beyond_the_cell_eV": 0.09, "states": [{"charge": 1, "net_spin_μB": 0, "structure_in_HSE06": "One Cl lies 0.75 Å from a 4-fold site of C, with 2 Si at 2.05 to 2.11 Å and 1 O at 2.23 Å. One O lies between the sites, with 2 Si at 1.64 Å. Those two atoms are 2.23 Å apart.", "relaxation_energy_eV": {"HSE06": 0.62, "DD-r²SCAN": 0.71, "HISS": 0.74, "r²SCAN": 0.6}, "phonon_energy_meV": {"HSE06": 29, "DD-r²SCAN": 30, "HISS": 46, "r²SCAN": 28}, "Huang_Rhys_factor": {"HSE06": 19.0, "DD-r²SCAN": 22.0, "HISS": 15.0, "r²SCAN": 19.0}}, {"charge": 0, "net_spin_μB": 1, "structure_in_HSE06": "One Cl lies 0.62 Å from a 4-fold site of C, with 4 Si at 2.09 to 2.57 Å and 1 O at 2.29 Å. One O lies between the sites, with 3 Si at 1.68 to 2.00 Å. Those two atoms are 2.29 Å apart.", "relaxation_energy_eV": {"HSE06": 0.4, "DD-r²SCAN": 0.5, "HISS": 0.48, "r²SCAN": 0.41}, "phonon_energy_meV": {"HSE06": 28, "DD-r²SCAN": 30, "HISS": 41, "r²SCAN": 29}, "Huang_Rhys_factor": {"HSE06": 12.0, "DD-r²SCAN": 15.0, "HISS": 10.0, "r²SCAN": 12.0}}], "electron_capture": {"reaction": "Cl_C–O_i(+1) + e⁻ → Cl_C–O_i(0)", "centre": "attractive", "energy_released_eV": {"HSE06": 0.49, "DD-r²SCAN": 0.75, "HISS": 0.61, "r²SCAN": 0.45}, "barrier_rests_on_an_extended_curve_in": "HSE06, DD-r²SCAN, HISS and r²SCAN", "barrier_on_the_curves_eV": {"HSE06": 0.01, "DD-r²SCAN": 0.07, "HISS": 0.02, "r²SCAN": 0.0}, "Marcus's_barrier_eV": {"HSE06": 0.0, "DD-r²SCAN": 0.01, "HISS": 0.0, "r²SCAN": 0.0}, "emitted_light_eV": {"HSE06": 0.09, "DD-r²SCAN": 0.24, "HISS": 0.12}, "absorbed_light_that_frees_the_carrier_eV": {"HSE06": 1.11, "DD-r²SCAN": 1.46, "HISS": 1.34, "r²SCAN": 1.06}, "doubts_on_the_cross_section": "A value over 1.2e-13 cm² passes what s-wave scattering allows at 300 K, so it only shows that the capture is very fast.", "direct_multiphonon_cross_section_at_300_K_cm²": {"HSE06": 8.9e-13, "DD-r²SCAN": 3.3e-13, "r²SCAN": 1.1e-12}, "its_range_among_the_hybrids_in_decades": 0.4, "in_HSE06": {"coupling_eV_per_u½Å": 0.092, "coupling_taken_at": "Cl_C–O_i(0)", "Sommerfeld_factor_at_300_K": 9.5, "coefficient_at_300_K_cm³_per_s": 1.8e-05, "cross_section_cm²": {"150 K": 1.7e-12, "450 K": 6.1e-13}, "its_activation_energy_near_300_K_eV": -0.02}}, "hole_capture": {"reaction": "Cl_C–O_i(0) + h⁺ → Cl_C–O_i(+1)", "centre": "neutral", "energy_released_eV": {"HSE06": 2.65, "DD-r²SCAN": 2.75, "HISS": 3.08, "r²SCAN": 2.15}, "barrier_on_the_curves_eV": {"HSE06": "over 2.5", "DD-r²SCAN": "over 2.5", "HISS": "over 2.5"}, "Marcus's_barrier_eV": {"HSE06": 2.24, "DD-r²SCAN": 1.89, "HISS": 2.48, "r²SCAN": 1.33}, "emitted_light_eV": {"HSE06": 2.03, "DD-r²SCAN": 2.04, "HISS": 2.34, "r²SCAN": 1.55}, "its_width_at_0_K_eV": {"HSE06": 0.37, "DD-r²SCAN": 0.38, "HISS": 0.47, "r²SCAN": 0.36}, "absorbed_light_that_frees_the_carrier_eV": {"HSE06": 3.05, "DD-r²SCAN": 3.26, "HISS": 3.56, "r²SCAN": 2.57}, "doubts_on_the_cross_section": "In HSE06 the capture releases over three times its relaxation energy, where one vibration gives far too little, and other routes usually take over.", "direct_multiphonon_cross_section_at_300_K_cm²": {"HSE06": "under 1e-24", "DD-r²SCAN": "under 1e-24", "r²SCAN": "under 1e-24"}, "in_HSE06": {"coupling_eV_per_u½Å": 0.0043, "coupling_taken_at": "Cl_C–O_i(+1)", "Sommerfeld_factor_at_300_K": 1.0}}, "agreement_between_methods": {"the_level_lies": {"in the gap's upper half": "HSE06, DD-r²SCAN, HISS and r²SCAN"}, "the_lower_barrier_on_the_curves_is": {"the electron's": "HSE06, DD-r²SCAN, HISS and r²SCAN"}, "the_electron's_capture_is": {"inverted": "HSE06, DD-r²SCAN, HISS and r²SCAN"}, "the_hole's_capture_is": {"inverted": "HSE06, DD-r²SCAN, HISS and r²SCAN"}, "range_of_λ_among_the_hybrids_as_percent_of_its_mean": 17}, "atoms_in_HSE06": {"orbital_that_takes_the_carrier": "By Löwdin's projections at x = 0.5 and one k-point, which can make like atoms differ, it has 32% on Si3 (mostly p), and 17% on the half of the atoms that is furthest from the defect.", "bonds_and_near_distances_that_change_most_Å_from_+1_to_0": ["Si5–O1 2.359 → 1.997", "Si6–Si3 2.799 → 2.586", "Si3–Si7 2.799 → 2.589", "Si3–Cl1 2.048 → 2.220", "Si1–Cl1 2.674 → 2.565", "Si2–Cl1 2.673 → 2.567"], "columns": "atom | place at x = 0, in Å from the defect's middle | move to x = 1, in Å | moments at x = 0 and 1, in μB | Bader charges likewise", "nearest_atoms": ["Cl1 | 0.77 0.44 -0.68 | -0.03 -0.02 0.16 | 0.00 0.03 | -0.93 -0.91", "O1 | -0.77 -0.44 0.68 | -0.23 -0.13 -0.09 | 0.00 0.00 | -1.69 -1.72", "Si1 | 0.12 -1.82 0.59 | 0.00 -0.01 -0.04 | 0.00 0.01 | 2.95 2.92", "Si2 | -1.52 1.02 0.59 | -0.01 0.00 -0.04 | 0.00 0.01 | 2.95 2.92", "Si3 | 2.20 1.27 0.54 | 0.20 0.11 0.09 | 0.00 0.27 | 2.87 2.47", "Si4 | 0.31 0.18 -2.72 | -0.01 -0.01 0.17 | 0.00 0.02 | 2.87 2.88", "Si5 | -2.80 -1.62 0.44 | 0.08 0.04 -0.01 | 0.00 0.00 | 2.86 2.89", "C1 | 0.30 -1.72 2.44 | 0.01 0.03 -0.04 | 0.00 0.00 | -2.85 -2.85", "C2 | -1.34 1.11 2.44 | 0.03 -0.01 -0.04 | 0.00 0.00 | -2.85 -2.85", "C3 | -2.95 0.17 -0.22 | -0.05 0.04 -0.03 | 0.00 0.00 | -2.86 -2.85", "C4 | -1.33 -2.64 -0.23 | 0.01 -0.06 -0.03 | 0.00 0.00 | -2.86 -2.85", "Si6 | 3.40 3.79 0.43 | 0.00 -0.04 0.00 | 0.00 0.07 | 2.87 2.84", "Si7 | 4.99 1.05 0.43 | -0.03 0.01 0.00 | 0.00 0.07 | 2.87 2.84"]}, "curves_in_HSE06": {"columns": "x | Q in u½Å | the cell's energy in eV above its own minimum, of Cl_C–O_i(+1) | of Cl_C–O_i(0). Brackets mark a point that the curve leaves out, as one charge's electrons are changing their state there or before it, and a dash one that wasn't obtained.", "points": ["-1.79 | -4.36 | 2.612 | –", "-1.36 | -3.31 | 1.421 | –", "-0.94 | -2.28 | 0.628 | (1.117)", "-0.50 | -1.21 | 0.164 | (0.620)", "0.00 | 0.00 | 0.000 | 0.311", "0.25 | 0.61 | 0.036 | 0.198", "0.50 | 1.21 | 0.139 | 0.101", "0.75 | 1.82 | 0.305 | 0.030", "1.00 | 2.43 | 0.536 | 0.000", "1.57 | 3.80 | 1.396 | 0.256", "1.83 | 4.44 | 2.050 | 0.650", "2.12 | 5.15 | 3.133 | 1.465", "2.38 | 5.79 | 4.552 | 2.678"]}, "host_crystal": {"primitive_cell_Å": ["3.0779 0.0000 0.0000", "-1.5390 2.6655 0.0000", "0.0000 0.0000 10.0772"], "supercell_matrix": [[0, 4, 0], [2, -1, -1], [-5, -2, 0]], "nearest_image_Å": 12.3, "means_over_directions_in_r²SCAN": {"optical_permittivity": 6.64, "static_permittivity": 10.0, "mean_longitudinal_optical_phonon_meV": 121}, "masses_of_one_band_and_valley_in_HSE06": {"electron": {"density_of_states": 0.35, "harmonic_mean": 0.34}, "hole": {"density_of_states": 1.6, "harmonic_mean": 0.68}}}, "notes_on_the_results": {"notes_with_values_in_HSE06_unless_they_name_another_method": ["In HISS an atom ended over 0.25 Å from its start, so the values are for another structure than HSE06's."]}, "run_times": ["HSE06 relaxation and search for lower electronic states in our DFT code, 3 runs (161 atoms): 28 to 37 s each on one H100.", "HSE06 in our DFT code: both charges' relaxations, the points of both curves, and the searches for lower electronic states (161 atoms): 203 s on one H100.", "HSE06 relaxation of the perfect supercell, and band edges in the primitive cell, in our DFT code (160 atoms): 17 s on one H200.", "HSE06 electron–phonon couplings with the band edges in our DFT code (161 atoms): 139 s on one H100.", "DD-r²SCAN in our DFT code: both charges' relaxations, the points of both curves, and the searches for lower electronic states (161 atoms): 285 s on one H100.", "DD-r²SCAN relaxation of the perfect supercell, and band edges in the primitive cell, in our DFT code (160 atoms): 22 s on one H200.", "HISS in our DFT code: both charges' relaxations, the points of both curves, and the searches for lower electronic states (161 atoms): 268 s on one H100.", "HISS relaxation of the perfect supercell, and band edges in the primitive cell, in our DFT code (160 atoms): 24 s on one H200.", "r²SCAN in our DFT code: both charges' relaxations, the points of both curves, and the searches for lower electronic states (161 atoms): 1,263 s on 32 vCPUs (AMD EPYC 9755).", "r²SCAN relaxation of the perfect supercell, and band edges in the primitive cell, in our DFT code (160 atoms): 27 s on 32 vCPUs (AMD EPYC)."]}